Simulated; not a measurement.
{"formula": "Eu2InSbO7", "space_group": "Imma", "property": "relaxed structure and formation energy", "method": {"name": "r²SCAN", "program": "dft", "known_error": "On oxides and halides in our tests, it missed measured formation enthalpies by 0.07 eV per atom and volumes by 1% on average. Its competing phases and elements may have used any of our builds. Put on one zero, their energies agreed within 0.13 meV per atom in nine of ten, but about one magnetic run in fifty ended in another state."}, "notes": ["A learned potential took the relaxation's first steps, and DFT finished it. No distortion of lower symmetry was looked for, except any that an order of spins or orbitals brings, so the crystal may be unstable against one.", "The values with spin–orbit coupling rest on a further run, with no atom moved and the spins started along c. All the others leave it out.", "The hull is built from a list of measured and predicted phases of these elements, in the same method. Most of those were relaxed by a learned potential and then loosely by DFT, which in a few left the potential's cell as it was.", "A label such as Eu1 counts that element's sites, in the structure's order.", "Our list of phases has no other structure of this formula, so none was compared.", "r²SCAN puts Eu's filled 4f levels too high, which narrows the gap of a compound of divalent Eu or closes it, and its volume can be 5% too small. It also binds trivalent Eu too weakly, by about 0.6 eV for each Eu atom beyond its usual error, in our test against measurement.", "Beside the open 4f shell of trivalent Ce, Eu or Yb, the gap in r²SCAN usually opens at the 4f levels, and was 4 to 8 times too narrow in our tests on five oxides.", "r²SCAN can choose the wrong magnetic order, or give one to a crystal that really has none."], "caution": "Some of these results are doubtful; see the notes after them.", "values": {"formation_energy_eV_per_atom": -2.471, "energy_above_hull_meV_per_atom": 0, "cohesive_energy_eV_per_atom": 5.13, "band_gap_eV": 0.28, "gap_is_direct": true, "least_direct_gap_eV": 0.28, "density_g_per_cm3": 7.42, "volume_Å3_per_atom": 13.28, "magnetic_order": "ferromagnetic", "kind_of_order_is_decided_in_this_method": true, "net_moment_μB_per_formula_unit": 12.0, "formation_energy_with_spin_orbit_eV_per_atom": -2.479, "band_gap_with_spin_orbit_eV": 0.28, "dimensions_of_bonding": 3, "is_polar": false, "nearest_neighbours_Å": {"Sb–O": 1.97, "In–O": 2.14, "Eu–O": 2.24}, "neighbours": {"Eu1 and Eu2": "8 O at 2.24 to 2.68 Å", "In": "6 O (2 at 2.14 and 4 at 2.17 Å) [InO₆ octahedron, angles 78 to 102°]", "Sb": "6 O (4 at 1.97 and 2 at 2.01 Å) [SbO₆ octahedron, angles 83 to 97°]", "O1": "4 Eu (2 at 2.24 and 2 at 2.32 Å)", "O2": "2 Sb at 2.01 Å (140° apart) and 2 Eu at 2.68 Å", "O3": "2 In at 2.14 Å (119° apart) and 2 Eu at 2.43 Å", "O4": "1 Sb at 1.97 Å, 1 In at 2.17 Å (Sb–O–In 128°) and 2 Eu at 2.50 and 2.59 Å"}, "shortest_distances_of_other_pairs_Å": {"Eu–Eu": 3.68, "Eu–Sb": 3.68, "In–In": 3.68, "Eu–In": 3.72, "In–Sb": 3.72, "Sb–Sb": 3.77}, "lowest_mixture_of_other_formulas": [{"formula": "Eu3SbO7", "space_group": "Cmcm", "share_of_atoms": 0.5, "formation_energy_eV_per_atom": -2.771, "structure_is_from": "the Materials Project"}, {"formula": "EuSbO4", "space_group": "P2_1/c", "share_of_atoms": 0.273, "formation_energy_eV_per_atom": -2.328, "structure_is_from": "the Materials Project"}, {"formula": "In2O3", "space_group": "Ia-3", "share_of_atoms": 0.227, "formation_energy_eV_per_atom": -1.851, "structure_is_from": "the Materials Project"}], "energy_above_that_mixture_meV_per_atom": -30}, "structure": {"cell": {"a": 7.361, "b": 7.543, "c": 10.523}, "sites": [["Eu", "4a", 0, 0, 0], ["Eu", "4c", 0.25, 0.25, 0.25], ["In", "4d", 0.25, 0.25, 0.75], ["Sb", "4b", 0, 0, 0.5], ["O", "4e", 0, 0.25, 0.1292], ["O", "4e", 0, 0.25, 0.4349], ["O", "4e", 0, 0.25, 0.8539], ["O", "16j", 0.1982, 0.0271, 0.6246]], "relaxed_in": "r²SCAN", "before_relaxation": {"source": "a guess, made by putting other elements into another crystal's structure, and relaxing or resizing it with learned potentials", "space_group": "Imma", "cell": {"a": 7.365, "b": 7.536, "c": 10.525}, "sites": [["Eu", "4a", 0, 0, 0], ["Eu", "4c", 0.25, 0.25, 0.25], ["In", "4d", 0.25, 0.25, 0.75], ["Sb", "4b", 0, 0, 0.5], ["O", "4e", 0, 0.25, 0.1294], ["O", "4e", 0, 0.25, 0.4353], ["O", "4e", 0, 0.25, 0.855], ["O", "16j", 0.1981, 0.0266, 0.6247]]}}, "notes_on_the_results": {"notes": ["Through its 8 O, Eu1 shares edges with 6 Eu, 4 In and 2 Sb. Through its 8 O, Eu2 shares edges with 6 Eu, 2 In and 4 Sb. Through its 6 O, In shares edges with 6 Eu, and corners with 2 In (In–O–In 119°) and 4 Sb. Through its 6 O, Sb shares edges with 6 Eu, and corners with 4 In and 2 Sb (Sb–O–Sb 140°).", "The formation energy is relative to distorted bcc Eu (antiferromagnetic in r²SCAN), tetragonal In, rhombohedral Sb and O₂ molecules.", "The relaxed crystal is itself among the listed phases, one built by analogy with a form of Gd₂InSbO₇.", "Its Eu has a moment of about 6 μB, which marks it as trivalent, or nearly so. The real trivalent ion has no moment in its ground state, since its orbital moment, which is left out here, cancels its spin. r²SCAN also puts its one empty majority-spin 4f level at or just above the Fermi level, which closes any real gap or makes it far too narrow.", "The band gap is direct, at Γ. Both edges of the gap belong to the majority spin.", "Spin–orbit coupling changes the gap by at most a third, and on average narrows the direct gaps by under a third of the least one, so the bands are taken not to be inverted by it."]}, "run_times": {"relaxation_and_ground_state": ["The learned potential PET-OMat, first guess at the structure, which DFT may not use (22 atoms): 10 s on 4 vCPUs (AMD EPYC).", "r²SCAN single point, 4 runs (22 atoms, spin-polarised): from 12 s (3×3×3 k-mesh) to 15 s (48 k-points, light settings) on 4 vCPUs (AMD EPYC), summing to 55 s.", "r²SCAN single point, 14 runs (spin-polarised): from 12 s (22 atoms, 48 k-points, light settings) to 41 s (44 atoms, 64 k-points) on 16 vCPUs, summing to 5.3 min.", "r²SCAN relaxation (22 atoms, 4×4×4 k-mesh, spin-polarised, 5 steps): 24 s on 16 vCPUs (Intel Xeon).", "r²SCAN single point with band energies, 3 runs (22 atoms, spin-polarised): from 12 s (128 k-points, bands at 4 k-points) to 28 s (128 k-points, bands at 94 k-points) on 16 vCPUs (Intel Xeon), summing to 64 s.", "r²SCAN+SOC single point with band energies, 2 runs (22 atoms, 48 k-points): 23 s (bands at 10 k-points) and 74 s (with a search for the band edges over many further k-points) on 16 vCPUs.", "Together these used 2.3 vCPU-hours."]}}